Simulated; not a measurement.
{"formula": "RbTlTeCl6", "space_group": "P-31c", "property": "Bader charges", "method": {"name": "r²SCAN+rVV10, with Bader's analysis of the density", "program": "our DFT code", "known_error": "In our tests on over 100 crystals, our DFT code's and VASP's mean charges of an element differed by 0.01 e in the median, and by about 0.3 e at most, in perchlorates, where our DFT code's match a calculation with all the electrons."}, "notes": ["A Bader charge is not an oxidation state: in a salt it's usually smaller, and in an alloy it also counts how the atoms share the space.", "Our own script averages the atoms' charges, and gives any maximum of the density on a bond between two like atoms of a non-metal or metalloid to those atoms.", "The values leave out spin–orbit coupling.", "The remaining notes are on the crystal's structure and ground state.", "Without spin–orbit coupling, the gap in r²SCAN+rVV10 of a halide of Tl or Pb is typically about 10% too narrow.", "With spin–orbit coupling a gap in r²SCAN+rVV10 is usually too narrow, so it needn't be nearer the real one than the gap without."], "values": {"mean_charges_e": {"Rb": 0.88, "Tl": 0.79, "Te": 1.85, "Cl": -0.59}, "mean_basin_volumes_Å3": {"Rb": 29.5, "Tl": 33.1, "Te": 17.1, "Cl": 34.0}}, "structure": {"cell": {"a": 7.832, "c": 11.205}, "sites": [["Rb", "2c", "1/3", "2/3", 0.25], ["Tl", "2b", 0, 0, 0], ["Te", "2d", "2/3", "1/3", 0.25], ["Cl", "12i", 0.0695, 0.3949, 0.6199]], "relaxed_in": "r²SCAN+rVV10", "starting_structure": "a calculated one from the Alexandria database"}, "ground_state": {"method": "r²SCAN+rVV10", "program": "our DFT code", "energy_above_hull_meV_per_atom": 73, "magnetic_order": "none"}, "notes_on_the_results": {"notes": ["The basins leave out 5% of the cell, where the density is under 0.001 electrons per bohr³."]}, "run_times": {"this_property": ["Our DFT code, r²SCAN+rVV10 single point with Bader charges (18 atoms, 81 k-points): 15 s on 16 vCPUs (Intel Xeon)."]}}